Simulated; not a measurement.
{"formula": "Hf2InB", "space_group": "P6_3/mmc", "property": "plasma frequency and Fermi velocity", "method": {"name": "r²SCAN", "program": "The DFT code and BoltzTraP2 26.3.1", "known_error": "In our tests on 28 metals, its plasma frequencies missed the measured ones by 13% in the median and were mostly too high, most of all in the magnets Fe and FeSn, at 1.7 and 2.6 times the measured."}, "notes": ["BoltzTraP2 interpolated the bands from 12870 irreducible k-points. The sums over the Fermi surface are at 300 K, without spin–orbit coupling. The plasma frequency is Drude's, unscreened. All electrons are taken to have one mean free path λ, which isn't calculated. Correlations that make electrons heavier are left out."], "caution": "Some of these results are doubtful; see the notes after them.", "values": {"plasma_frequency_eV": 4.49, "rms_fermi_velocity_1e5_m_per_s": 5.49, "resistivity_times_mean_free_path_1e-16_ohm_m2": 14.1, "lowest_plasma_frequency_eV": 2.4, "highest_plasma_frequency_eV": 5.23, "resistivity_times_mean_free_path_along_best_axis_1e-16_ohm_m2": 10.7, "resistivity_times_mean_free_path_along_worst_axis_1e-16_ohm_m2": 39.7}, "structure": {"cell": {"a": 3.407, "c": 15.11}, "sites": [["Hf", "4f", "1/3", "2/3", 0.5839], ["In", "2c", "1/3", "2/3", 0.25], ["B", "2a", 0, 0, 0]], "relaxed_in": "r²SCAN", "starting_structure": "a calculated one, made by putting other elements into a structure from the Materials Project or the Crystallography Open Database and relaxing it with the learned potential PET-OMat"}, "ground_state": {"method": "r²SCAN", "program": "dft", "energy_above_hull_meV_per_atom": 60, "magnetic_order": "none"}, "notes_on_the_results": {"notes": ["The plasma frequency is 5.23 eV in the ab plane and 2.40 along c, with a root mean square of 4.49. On their own k-mesh, these sums have 0.49 states per eV and atom at the Fermi level.", "The resistivity times λ is 10.7 × 10⁻¹⁶ Ω m² in the ab plane and 39.7 along c, with a harmonic mean of 14.1.", "These figures aren't quite converged: between the two densest k-meshes that were used, the lowest, the middle and the highest plasma frequency differ by 0.22, 0.00 and 0.00 eV, and their root mean square by 1%."]}, "run_times": {"this_property": ["r²SCAN single point with band energies, 2 runs (8 atoms, 432 k-points): 12 s (bands at 48 k-points) and 17 s (bands at 120 k-points) on 4 vCPUs (AMD EPYC).", "r²SCAN single point with band energies, 16 runs (8 atoms, 432 k-points): from 11 s (bands at 320 k-points) to 46 s (bands at 2,574 k-points) on 16 vCPUs (AMD EPYC), summing to 6.9 min.", "BoltzTraP2, band interpolation and Boltzmann transport, 5 runs (8 atoms): from 5 s (5 bands, 48 irreducible k-points) to 28 s (6 bands, 1,827 irreducible k-points) on 4 vCPUs (AMD EPYC), summing to 55 s.", "BoltzTraP2, band interpolation and Boltzmann transport, 2 runs (8 atoms, 6 bands): 2.4 min (4,563 irreducible k-points) and 19 min (12,870 irreducible k-points) on 32 vCPUs.", "Together these used 13 vCPU-hours."]}}